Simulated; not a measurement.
{"material": "Cu(111) on TiN(001) (rock salt structure)", "family": "metal films on conducting carbides and nitrides", "design": {"metal": "Cu(111)", "substrate": "TiN(001)"}, "interface": "Cu(111) on TiN(001) (rock salt structure)", "metal_structure": "fcc", "model": "A clean film on a clean face, at 0 K. It is strained to a common cell with at least six of its atoms to a layer, and never to a smaller one or a multiple of that, even where the two lattices match, so it usually meets the face at many different sites. The work of adhesion is the work to part them, or twice the metal's surface energy if that is less. The contact angle follows from it by the Young–Dupré equation.", "method": "r²SCAN+rVV10 with PAW at 450 eV, in the DFT code. The learned potential PET-MAD searched for the face's reconstruction and the film's placing, and DFT relaxed the lowest that it found, with the ceramic's lower half held and the film's outer layers rigid. There is no dipole correction. Each material's crystal and surface energy, and an insulator's band edges, were calculated once beforehand, and aren't among this design's timed runs.", "check_against_measurements": {"summary": "The work of adhesion was compared with published wetting, mostly read at second hand (Samsonov 1980, Xiao 1996, Nicholas 1998, Frage 2002, and others). Nearly all is of liquid drops, whose works were divided by 0.78, the median ratio of the liquids' measured tensions to the calculated surface energies. Only six pairs on these crystals were scored, too few for a verdict. Changes between Ag, Cu, Co and Ni on TiN were 0.89 J/m² off, against 1.68 for predicting none. The one change of substrate was 2.7 J/m² off, against a single doubtful angle for Co on ZrN, so the least change is supported only for a change of metal. On TiN and TiC, Ag, Cu, Co and Sn came out 0.5 to 1.2 J/m² too high. Pairs that reacted in the laboratory or were disputed were left out, though some are allowed here, such as Co on TiC. The angle was not scored, and the height is unchecked. Those six are all on the rock salt structure. Two that were found later, Cu on Mo₂C and Ag on Ti₂SnC, were missed by 0.1 and 0.2 J/m². The second was calculated to wet fully, so its value is just twice silver's surface energy. The other structures are unchecked, as are films of Sb, Bi and compounds.", "properties": {"work of adhesion": {"bar": "missed, with an error in a change of 1.30 J/m² where at most 0.45 was allowed, on 4 independent changes where 8 were needed", "least_change_taken_as_resolved": "1.5 J/m²"}}}, "work_of_adhesion_J_per_m2": 1.94, "work_to_part_J_per_m2": 1.94, "work_to_part_before_sides_relax_J_per_m2": 2.54, "work_to_part_by_PET_MAD_J_per_m2": 1.27, "given_back_as_sides_relax_J_per_m2": {"film": 0.25, "ceramic": 0.35}, "contact_angle_degrees": 87, "metal_surface_energy_J_per_m2": 1.85, "ceramic_surface_energy_mean_of_both_faces_J_per_m2": 1.86, "first_layer_above_highest_ceramic_atom_angstrom": 2.32, "first_layer_to_nearest_ceramic_atom": {"Cu–Ti": {"least_angstrom": 2.57, "mean_angstrom": 2.7, "film_atoms": 13, "film_atoms_near_the_least": 13, "near_means_within_angstrom": 0.35}, "Cu–N": {"least_angstrom": 2.09, "mean_angstrom": 2.66, "film_atoms": 13, "film_atoms_near_the_least": 5, "near_means_within_angstrom": 0.35}}, "in_the_top_angstrom_of_a_cell_of_the_bare_face": "1 N and 1 Ti", "area_angstrom2": 71.4, "film_principal_strains": [0.0505, -0.0476], "angle_as_laid_between_film_shortest_in_plane_bond_and_face_shortest_repeat_degrees": 10.3, "k_mesh": [4, 3, 1], "structure_relaxed_by_PET_MAD": {"cell_angstrom": [[2.988, 5.975, 0.0], [-8.963, 5.975, 0.0], [0.0, 0.0, 26.022]], "elements": ["Ti", "Ti", "Ti", "Ti", "Ti", "Ti", "Ti", "Ti", "N", "N", "N", "N", "N", "N", "N", "N", "Ti", "Ti", "Ti", "Ti", "Ti", "Ti", "Ti", "Ti", "N", "N", "N", "N", "N", "N", "N", "N", "Ti", "Ti", "Ti", "Ti", "Ti", "Ti", "Ti", "Ti", "N", "N", "N", "N", "N", "N", "N", "N", "Ti", "Ti", "Ti", "Ti", "Ti", "Ti", "Ti", "Ti", "N", "N", "N", "N", "N", "N", "N", "N", "Cu", "Cu", "Cu", "Cu", "Cu", "Cu", "Cu", "Cu", "Cu", "Cu", "Cu", "Cu", "Cu", "Cu", "Cu", "Cu", "Cu", "Cu", "Cu", "Cu", "Cu", "Cu", "Cu", "Cu", "Cu", "Cu", "Cu", "Cu", "Cu", "Cu", "Cu", "Cu", "Cu", "Cu", "Cu", "Cu", "Cu", "Cu", "Cu", "Cu", "Cu", "Cu", "Cu", "Cu", "Cu", "Cu", "Cu", "Cu", "Cu", "Cu", "Cu", "Cu"], "positions_angstrom": [[-4.482, 7.469, 5.66], [-4.482, 10.456, 5.66], [-1.494, 4.481, 5.66], [-1.494, 7.469, 5.66], [-4.482, 4.481, 5.66], [-7.469, 7.469, 5.66], [1.494, 4.481, 5.66], [-1.494, 1.493, 5.66], [-5.976, 8.963, 5.5], [2.987, 5.975, 5.5], [-2.988, 5.975, 5.5], [-2.988, 8.963, 5.5], [-5.976, 5.975, 5.5], [-0.0, 2.987, 5.5], [-0.0, 5.975, 5.5], [-2.988, 2.987, 5.5], [-5.975, 5.975, 7.657], [-5.975, 8.963, 7.657], [-2.988, 2.988, 7.657], [-2.988, 5.975, 7.657], [-2.988, 8.963, 7.657], [0.0, 0.0, 7.657], [0.0, 2.988, 7.657], [0.0, 5.975, 7.657], [-4.482, 7.469, 7.657], [-4.482, 10.457, 7.657], [-1.494, 4.481, 7.657], [-1.494, 7.469, 7.657], [-4.482, 4.481, 7.657], [-7.469, 7.469, 7.657], [1.494, 4.481, 7.657], [-1.494, 1.494, 7.657], [-4.482, 7.473, 9.761], [-4.479, 10.458, 9.762], [-1.493, 4.486, 9.756], [-1.493, 7.473, 9.763], [-4.48, 4.483, 9.759], [-7.468, 7.472, 9.755], [1.492, 4.486, 9.762], [-1.491, 1.496, 9.763], [-5.972, 8.965, 9.807], [0.003, 0.002, 9.811], [-2.985, 5.977, 9.801], [-2.985, 8.964, 9.818], [-5.972, 5.977, 9.799], [0.003, 2.99, 9.797], [0.004, 5.978, 9.815], [-2.984, 2.99, 9.806], [-5.975, 5.972, 11.862], [-5.981, 8.974, 11.878], [-2.978, 2.984, 11.876], [-2.99, 5.99, 11.863], [-2.982, 8.962, 11.907], [2.998, 5.972, 11.89], [0.003, 2.998, 11.857], [-0.001, 5.984, 11.9], [-4.49, 7.464, 11.891], [-4.472, 10.463, 11.869], [-1.495, 4.484, 11.89], [-1.491, 7.47, 11.867], [-4.469, 4.491, 11.895], [-7.464, 7.474, 11.887], [1.49, 4.479, 11.877], [-1.478, 1.507, 11.89], [-7.072, 13.912, 14.188], [-7.601, 16.304, 14.044], [-3.812, 11.195, 14.371], [-4.454, 13.504, 14.027], [-5.051, 15.855, 14.3], [-8.806, 12.14, 14.559], [-0.568, 8.453, 14.473], [-1.303, 10.703, 14.055], [-1.815, 13.112, 14.138], [-5.568, 9.394, 14.506], [-6.282, 11.683, 14.543], [-2.322, 6.648, 14.417], [-3.06, 8.93, 14.573], [-7.43, 12.585, 16.49], [-8.09, 14.866, 16.365], [-4.233, 9.82, 16.501], [-4.874, 12.122, 16.437], [-5.608, 14.375, 16.254], [-6.341, 16.657, 16.4], [-1.036, 7.047, 16.495], [-1.666, 9.372, 16.471], [-2.354, 11.638, 16.295], [-3.112, 13.899, 16.343], [-6.796, 10.246, 16.473], [0.122, 11.145, 16.284], [-3.586, 7.474, 16.438], [-7.932, 11.176, 18.466], [-8.622, 13.474, 18.466], [-4.715, 8.418, 18.466], [-5.404, 10.716, 18.466], [-6.094, 13.014, 18.466], [-6.783, 15.312, 18.466], [-1.497, 5.66, 18.466], [-2.187, 7.958, 18.466], [-2.876, 10.256, 18.466], [-3.566, 12.554, 18.466], [-4.255, 14.853, 18.466], [-0.348, 9.797, 18.466], [-1.038, 12.095, 18.466], [-7.166, 13.933, 20.522], [-7.856, 16.232, 20.522], [-3.949, 11.176, 20.522], [-4.638, 13.474, 20.522], [-5.328, 15.772, 20.522], [-9.005, 12.095, 20.522], [-0.731, 8.418, 20.522], [-1.421, 10.716, 20.522], [-2.11, 13.014, 20.522], [-5.787, 9.337, 20.522], [-6.477, 11.635, 20.522], [-2.57, 6.579, 20.522], [-3.259, 8.877, 20.522]]}, "structure_relaxed_by_DFT": {"cell_angstrom": [[2.988, 5.975, 0.0], [-8.963, 5.975, 0.0], [0.0, 0.0, 26.022]], "elements": ["Ti", "Ti", "Ti", "Ti", "Ti", "Ti", "Ti", "Ti", "N", "N", "N", "N", "N", "N", "N", "N", "Ti", "Ti", "Ti", "Ti", "Ti", "Ti", "Ti", "Ti", "N", "N", "N", "N", "N", "N", "N", "N", "Ti", "Ti", "Ti", "Ti", "Ti", "Ti", "Ti", "Ti", "N", "N", "N", "N", "N", "N", "N", "N", "Ti", "Ti", "Ti", "Ti", "Ti", "Ti", "Ti", "Ti", "N", "N", "N", "N", "N", "N", "N", "N", "Cu", "Cu", "Cu", "Cu", "Cu", "Cu", "Cu", "Cu", "Cu", "Cu", "Cu", "Cu", "Cu", "Cu", "Cu", "Cu", "Cu", "Cu", "Cu", "Cu", "Cu", "Cu", "Cu", "Cu", "Cu", "Cu", "Cu", "Cu", "Cu", "Cu", "Cu", "Cu", "Cu", "Cu", "Cu", "Cu", "Cu", "Cu", "Cu", "Cu", "Cu", "Cu", "Cu", "Cu", "Cu", "Cu", "Cu", "Cu", "Cu", "Cu", "Cu", "Cu"], "positions_angstrom": [[-4.482, 7.469, 5.66], [-4.482, 10.456, 5.66], [-1.494, 4.481, 5.66], [-1.494, 7.469, 5.66], [-4.482, 4.481, 5.66], [-7.469, 7.469, 5.66], [1.494, 4.481, 5.66], [-1.494, 1.493, 5.66], [-5.976, 8.963, 5.5], [2.987, 5.975, 5.5], [-2.988, 5.975, 5.5], [-2.988, 8.963, 5.5], [-5.976, 5.975, 5.5], [-0.0, 2.987, 5.5], [-0.0, 5.975, 5.5], [-2.988, 2.987, 5.5], [-5.975, 5.975, 7.657], [-5.975, 8.963, 7.657], [-2.988, 2.988, 7.657], [-2.988, 5.975, 7.657], [-2.988, 8.963, 7.657], [0.0, 0.0, 7.657], [0.0, 2.988, 7.657], [0.0, 5.975, 7.657], [-4.482, 7.469, 7.657], [-4.482, 10.457, 7.657], [-1.494, 4.481, 7.657], [-1.494, 7.469, 7.657], [-4.482, 4.481, 7.657], [-7.469, 7.469, 7.657], [1.494, 4.481, 7.657], [-1.494, 1.494, 7.657], [-4.479, 7.478, 9.761], [-4.484, 10.453, 9.757], [-1.493, 4.489, 9.759], [-1.493, 7.472, 9.757], [-4.485, 4.474, 9.761], [-7.47, 7.468, 9.757], [1.497, 4.49, 9.758], [-1.498, 1.488, 9.762], [-5.977, 8.963, 9.814], [0.0, 0.002, 9.819], [-2.99, 5.977, 9.806], [-2.988, 8.964, 9.823], [-5.974, 5.975, 9.802], [-0.001, 2.989, 9.799], [0.0, 5.977, 9.821], [-2.986, 2.989, 9.811], [-5.98, 5.966, 11.863], [-5.98, 8.975, 11.903], [-2.985, 2.977, 11.891], [-2.985, 5.99, 11.875], [-2.988, 8.963, 11.94], [2.992, 5.967, 11.921], [0.003, 2.996, 11.854], [-0.003, 5.982, 11.933], [-4.496, 7.463, 11.881], [-4.477, 10.461, 11.841], [-1.5, 4.482, 11.872], [-1.497, 7.471, 11.836], [-4.471, 4.49, 11.878], [-7.467, 7.472, 11.868], [1.483, 4.478, 11.858], [-1.48, 1.506, 11.876], [-7.071, 13.908, 14.11], [-7.593, 16.305, 13.985], [-3.797, 11.203, 14.324], [-4.451, 13.508, 13.961], [-5.039, 15.866, 14.227], [-8.804, 12.141, 14.502], [-0.548, 8.465, 14.432], [-1.303, 10.705, 13.986], [-1.802, 13.122, 14.049], [-5.563, 9.391, 14.451], [-6.257, 11.692, 14.497], [-2.324, 6.641, 14.375], [-3.045, 8.932, 14.513], [-7.436, 12.589, 16.424], [-8.086, 14.87, 16.312], [-4.237, 9.826, 16.435], [-4.874, 12.127, 16.385], [-5.61, 14.38, 16.188], [-6.337, 16.665, 16.34], [-1.039, 7.055, 16.433], [-1.674, 9.375, 16.412], [-2.351, 11.646, 16.241], [-3.111, 13.906, 16.289], [-6.8, 10.254, 16.408], [0.12, 11.148, 16.243], [-3.589, 7.484, 16.372], [-7.934, 11.167, 18.395], [-8.623, 13.465, 18.395], [-4.716, 8.409, 18.395], [-5.406, 10.707, 18.395], [-6.095, 13.005, 18.395], [-6.785, 15.304, 18.395], [-1.499, 5.651, 18.395], [-2.188, 7.949, 18.395], [-2.878, 10.248, 18.395], [-3.567, 12.546, 18.395], [-4.257, 14.844, 18.395], [-0.35, 9.788, 18.395], [-1.039, 12.086, 18.395], [-7.168, 13.925, 20.451], [-7.857, 16.223, 20.451], [-3.95, 11.167, 20.451], [-4.64, 13.465, 20.451], [-5.329, 15.763, 20.451], [-9.006, 12.086, 20.451], [-0.733, 8.409, 20.451], [-1.422, 10.707, 20.451], [-2.112, 13.005, 20.451], [-5.789, 9.328, 20.451], [-6.478, 11.626, 20.451], [-2.572, 6.57, 20.451], [-3.261, 8.869, 20.451]]}, "run_times": ["search of a film's placings with PET-MAD (116 atoms): 124 s on 16 vCPUs (AMD EPYC).", "r²SCAN+rVV10 relaxation of a slab, 5 runs (52 to 116 atoms): 31 to 221 s each on 16 vCPUs (AMD EPYC)."]}